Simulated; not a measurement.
{"formula": "Y2CI2", "space_group": "P-3m1", "property": "one free layer's structure and bands, and the energy to peel it off the crystal", "method": {"name": "r²SCAN+rVV10, with HSE06 for the gap that is marked so", "program": "dft", "known_error": "In our tests its exfoliation energies lay within the wide scatter of measurements for three crystals and 35% under the one measurement for a fourth, the gaps of 11 monolayers were on average a fifth narrower than tunnelling spectra give on a substrate (which itself narrows them), and the ionisation energies of three dichalcogenides were within 0.15 eV of the usual values on a substrate, so that with the narrow gaps their affinities came out 0.4 to 0.6 eV too large, while wide-gap BN's ionisation energy was 1.5 eV too small. Those tests were all without HSE06."}, "notes": ["The layer's other figures leave out spin–orbit coupling.", "The shortest contact between the crystal's layers is I–I.", "The layer was relaxed with about 14 Å of vacuum between its images, keeping its symmetry, and wasn't tested for distortions or unstable vibrations. Its cell is converged to about 0.3% by its stress, with any steps made between relaxations in fixed cells.", "The space group and the ground state are the bulk crystal's, as are the sizes of the errors in the later notes, though their warnings about the method hold for the layer too.", "The remaining notes are on the crystal's structure and ground state.", "With spin–orbit coupling a gap in r²SCAN+rVV10 is usually too narrow, so it needn't be nearer the real one than the gap without."], "caution": "Some of these results are doubtful; see the notes after them.", "values": {"exfoliation_energy_meV_per_Å2": 16.4, "exfoliation_energy_meV_per_atom": 42, "layer_band_gap_eV": 0.83, "layer_gap_is_direct": false, "layer_least_direct_gap_eV": 1.17, "layer_valence_top_at": "Γ", "layer_conduction_bottom_at": "M", "layer_band_gap_hse06_eV": 1.22, "layer_band_gap_with_spin_orbit_eV": 0.59, "layer_ionisation_energy_eV": 5.36, "layer_electron_affinity_eV": 4.53, "layer_magnetic_order": "none", "layer_thickness_between_outermost_nuclei_Å": 6.93, "layer_strain_when_freed_percent": 0.0, "layer_spacing_in_the_crystal_Å": 10.47, "shortest_contact_between_layers_Å": 4.18}, "structure": {"free_layer": {"layer_group_in_its_standard_setting": "p-3m1", "cell": {"a": 3.858, "b": 3.858, "gamma": 120.0}, "columns": ["element", "x", "y", "height_Å"], "atoms": [["Y", 0.3333, 0.6667, -1.31], ["Y", 0.6667, 0.3333, 1.31], ["C", 0.0, 0.0, 0.0], ["I", 0.6667, 0.3333, -3.463], ["I", 0.3333, 0.6667, 3.463]], "relaxed_in": "r²SCAN+rVV10"}, "bulk_crystal": {"cell": {"a": 3.858, "c": 10.469}, "sites": [["Y", "2d", "1/3", "2/3", 0.1251], ["C", "1a", 0, 0, 0], ["I", "2d", "1/3", "2/3", 0.6692]], "relaxed_in": "r²SCAN+rVV10", "starting_structure": "a calculated one from the Materials Project"}}, "ground_state": {"method": "r²SCAN+rVV10", "program": "dft", "energy_above_hull_meV_per_atom": 0, "magnetic_order": "none"}, "notes_on_the_results": {"notes": ["Where the edges lie is less sure than the gap, since other valleys may come close.", "In HSE06, by the DFT code, at the same positions and without spin–orbit coupling, the layer's gap is 1.22 eV, indirect by 0.40 eV. The crystal's gap in HSE06 is 1.15 eV.", "In the DFT code's r²SCAN+rVV10, the layer's gap is 0.59 eV with spin–orbit coupling and 0.83 eV without.", "The remaining notes are on the crystal's structure and ground state.", "At its size, the gap in r²SCAN+rVV10 is typically 20 to 40% too narrow, by our tests, and can be under half the real one."]}, "run_times": {"this_property": ["r²SCAN+rVV10 single point, 4 runs (5 atoms): from 3 s to 13 s (both of those: 256 k-points) on 4 vCPUs, summing to 27 s.", "r²SCAN+rVV10 single point (5 atoms, 256 k-points): 3 s on one H100 GPU.", "r²SCAN+rVV10 relaxation in a fixed cell (5 atoms, 64 k-points, cell with vacuum, 2 steps): 3 s on one H100 GPU.", "r²SCAN+rVV10 relaxation in a fixed cell (5 atoms, 64 k-points, cell with vacuum, 4 steps): 9 s on 4 vCPUs (Intel Xeon 6975P-C).", "r²SCAN+rVV10 single point with band energies, 6 runs (5 atoms, 64 k-points, cell with vacuum): from 5 s (bands at 11 k-points) to 17 s (bands at 60 k-points) on 4 vCPUs (Intel Xeon), summing to 66 s.", "HSE06 single point with band energies, 2 runs (5 atoms): 15 s (144 k-points, bands at 2 k-points) and 19 s (98 k-points, bands at 3 k-points, cell with vacuum) on 16 vCPUs (Intel Xeon).", "r²SCAN+rVV10 single point (5 atoms, 98 k-points, cell with vacuum): 8 s on 4 vCPUs (Intel Xeon).", "r²SCAN+rVV10+SOC single point with band energies, 2 runs (5 atoms, 98 k-points, cell with vacuum): 6 s (bands at 9 k-points) and 6 s (with a search for the band edges over many further k-points) on 16 vCPUs (Intel Xeon).", "Together these used 20 vCPU-minutes and 6 s of an H100."]}}